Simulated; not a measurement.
{"formula": "Sr2AgRhO6", "space_group": "P2_1/c", "property": "relaxed structure and formation energy", "method": {"name": "r²SCAN", "program": "dft", "known_error": "On oxides and halides in our tests, it missed measured formation enthalpies by 0.07 eV per atom and volumes by 1% on average. Its competing phases and elements may have used any of our builds. Put on one zero, their energies agreed within 0.13 meV per atom in nine of ten, but about one magnetic run in fifty ended in another state."}, "notes": ["A learned potential took the relaxation's first steps, and DFT finished it. No distortion of lower symmetry was looked for, except any that an order of spins or orbitals brings, so the crystal may be unstable against one.", "The hull is built from a list of measured and predicted phases of these elements, in the same method. Most of those were relaxed by a learned potential and then loosely by DFT, which in a few left the potential's cell as it was.", "In our tests the cohesive energies of 22 transition metals missed by 0.4 eV per atom on average, and a compound carries its elements' errors in proportion.", "The states at the Fermi level are averaged over about 0.1 eV.", "A label such as O1 counts that element's sites, in the structure's order.", "The formation energy is relative to fcc Ag, fcc Sr (ferromagnetic in r²SCAN, unlike the real metal; the moments lower that metal by about 8 meV per Sr atom), fcc Rh and O₂ molecules.", "Our list of phases has no other structure of this formula, so none was compared.", "Without a U, r²SCAN can turn an insulating oxide or halide with moments into a metal.", "The calculation leaves out spin–orbit coupling, which is strong on Rh, and can change or remove the moments, and with them the order and any gap.", "r²SCAN can give a metal moments that are too large, or that the real one lacks, and can choose the wrong order."], "structure": {"cell": {"a": 5.669, "b": 5.825, "c": 9.804, "beta": 125.29}, "sites": [["Ag", "2a", 0, 0, 0], ["Sr", "4e", 0.239, 0.0514, 0.7498], ["Rh", "2d", 0.5, 0, 0.5], ["O", "4e", 0.1828, 0.1881, 0.4598], ["O", "4e", 0.2704, 0.7242, 0.4549], ["O", "4e", 0.348, 0.0245, 0.2653]], "relaxed_in": "r²SCAN", "before_relaxation": {"source": "a calculated one from the Alexandria database", "space_group": "P2_1/c", "cell": {"a": 5.79, "b": 6.091, "c": 9.747, "beta": 126.29}, "sites": [["Ag", "2a", 0, 0, 0], ["Sr", "4e", 0.2382, 0.0619, 0.7507], ["Rh", "2d", 0.5, 0, 0.5], ["O", "4e", 0.1811, 0.1758, 0.4574], ["O", "4e", 0.272, 0.7265, 0.4476], ["O", "4e", 0.3547, 0.0377, 0.2578]]}}, "values": {"formation_energy_eV_per_atom": -1.574, "energy_above_hull_meV_per_atom": 56, "cohesive_energy_eV_per_atom": 4.47, "band_gap_eV": 0.0, "states_at_fermi_level_per_eV_per_atom": 0.18, "unenhanced_sommerfeld_coefficient_mJ_per_K2_per_mol_of_atoms": 0.43, "density_g_per_cm3": 6.06, "volume_Å3_per_atom": 13.21, "magnetic_order": "ferromagnetic", "kind_of_order_is_decided_in_this_method": true, "net_moment_μB_per_formula_unit": 4.0, "dimensions_of_bonding": 3, "is_polar": false, "nearest_neighbours_Å": {"Rh–O": 1.94, "Ag–O": 2.18, "Sr–O": 2.47}, "neighbours": {"Ag": "6 O (2 at 2.18 and 4 at 2.24 Å) [AgO₆ octahedron]", "Sr": "8 O at 2.47 to 2.80 Å [1 more O at 3.27 Å]", "Rh": "6 O (4 at 1.94 and 2 at 1.95 Å) [RhO₆ octahedron]", "O1": "1 Rh at 1.94 Å, 1 Ag at 2.24 Å and 3 Sr (1 at 2.49, 1 at 2.72 and 1 at 2.79 Å)", "O2": "1 Rh at 1.95 Å, 1 Ag at 2.24 Å and 3 Sr (1 at 2.50, 1 at 2.72 and 1 at 2.80 Å)", "O3": "1 Rh at 1.94 Å, 1 Ag at 2.18 Å (Rh–O–Ag 152°) and 2 Sr at 2.47 and 2.53 Å"}, "shortest_distances_of_other_pairs_Å": {"Ag–Sr": 3.29, "Sr–Rh": 3.29, "Sr–Sr": 3.98}, "lowest_mixture_of_other_formulas": [{"formula": "SrRhO3", "space_group": "Cmcm", "share_of_atoms": 0.5, "formation_energy_eV_per_atom": -1.853, "structure_is_by_analogy": true}, {"formula": "SrAg2O4", "space_group": "I4_1/a", "share_of_atoms": 0.35, "formation_energy_eV_per_atom": -1.11, "structure_is_by_analogy": true}, {"formula": "SrO2", "space_group": "C2/c", "share_of_atoms": 0.15, "formation_energy_eV_per_atom": -2.097, "structure_is_from": "OQMD"}], "energy_above_that_mixture_meV_per_atom": 56}, "notes_on_the_results": {"notes": ["Through its 6 O, Ag shares faces with 2 Sr, edges with 4 Sr, and corners with 2 Sr and 6 Rh. Through its 8 O, Sr shares faces with 1 Ag and 1 Rh, edges with 2 Ag, 4 Sr and 2 Rh, and corners with 1 Ag, 6 Sr and 1 Rh. Through its 6 O, Rh shares faces with 2 Sr, edges with 4 Sr, and corners with 6 Ag and 2 Sr.", "The SrO₂ in the mixture lies 9 meV per atom below a measured form, which is in space group I4/mmm (COD 1010114).", "Its electrons could fill whole bands, but these overlap the next by at least 0.70 eV."]}, "run_times": {"relaxation_and_ground_state": ["The learned potential PET-MAD, first guess at the structure, which DFT may not use (20 atoms): 19 s on 4 vCPUs (AMD EPYC).", "r²SCAN single point, 2 runs (20 atoms): 11 s (96 k-points, light settings) and 19 s (36 k-points, spin-polarised) on 4 vCPUs (AMD EPYC).", "r²SCAN single point, 33 runs (spin-polarised): from 7 s (20 atoms, 96 k-points, light settings) to 2.9 min (40 atoms, 60 k-points, light settings) on 16 vCPUs, summing to 25 min.", "r²SCAN relaxation, 5 runs (spin-polarised): from 62 s (40 atoms, 80 k-points, 6 steps) to 2.0 min (40 atoms, 75 k-points, 8 steps) on 16 vCPUs, summing to 7.3 min.", "r²SCAN single point with band energies, 2 runs (20 atoms, 336 k-points, spin-polarised): 25 s (bands at 15 k-points) and 1.9 min (bands at 226 k-points) on 16 vCPUs.", "Together these used 9.2 vCPU-hours."]}}